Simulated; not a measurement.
{"formula": "YAsO4", "space_group": "I4_1/amd", "property": "point defect", "of": {"defect": "Mg on Y's site"}, "method": {"name": "HSE06 supercell at one k-point, with the atoms held where r²SCAN left them after a search in PBEsol, and corrected for its size", "program": "VASP 6.6.1, with our DFT code for the band gap and the permittivities, and pydefect 0.10.1 for the correction", "known_error": "Only two deep acceptors' levels were checked, which were 0.06 and 0.13 eV deeper than measured; it binds localised holes less deeply than our study in r²SCAN, by up to 2 eV in the widest gaps."}, "notes": ["Charges from +1 to −1 were calculated, in a supercell of 48 atoms whose images lie 9.5 Å apart. There, at one mean-value k-point, away from Γ, VASP relaxed ten defect structures with PBEsol, and then, with r²SCAN, the best at each charge that the defect held. A relaxation stops, often at its first step in the second functional, once it is predicted to gain under 4 meV more in the first or 8 meV in the second, and that gain is counted. One that runs out of steps may have up to 50 meV left. The size correction (after Kumagai and Oba) uses a static permittivity of 8.9 to 10.2 by axis.", "Only the nearest neighbours are listed, so longer bonds may be left out.", "The remaining notes are on the crystal's structure and ground state.", "The gap in r²SCAN is typically 20 to 30% too narrow, by our tests."], "caution": "Some of these results are doubtful; see the notes after them.", "structure": {"origin_choice": 2, "cell": {"a": 7.067, "c": 6.297}, "sites": [["Y", "4a", 0, 0.75, 0.125], ["As", "4b", 0, 0.25, 0.375], ["O", "16h", 0, 0.0686, 0.2008]], "relaxed_in": "r²SCAN", "starting_structure": "a calculated one from the Materials Project"}, "values": {"host_band_gap_eV": 6.11, "stable_charges": [0, -1], "further_charges_may_be_stable": true, "transition_levels": [{"charges": "0/-1", "above_valence_band_eV": 0.87, "below_conduction_band_eV": 5.24}]}, "ground_state": {"method": "r²SCAN", "program": "our DFT code", "energy_above_hull_meV_per_atom": 0, "magnetic_order": "none"}, "notes_on_the_results": {"notes": ["VASP then ran HSE06 on two of the defect's structures and on the perfect cell, with the atoms held. Those are the states that were stable in r²SCAN or might become so, and the hybrid hasn't tested any other charge. The valence-band top is the perfect cell's highest level, moved by r²SCAN's step from its k-point to the true top, and the gap of 6.1 eV is HSE06's by our DFT code.", "As the Fermi level rises through the gap, the defect's charge goes from 0 to −1. (0/−1) lies 0.87 eV above the valence-band top and 5.24 eV below the conduction-band bottom. No positive state was found to be stable in the gap (but no starting structure put a second hole into the first one's distortion).", "Counting from the valence-band top, the study from r²SCAN's energies, in the same gap, has (0/−1) at 1.50 eV. That study's energy at a charge of 0 isn't plain r²SCAN's, whose self-interaction tends to spread a carrier. The trapped hole's energy is taken from its orbital, as calculated in the same structure without that carrier.", "At a charge of −1, it has 8 O at 2.22 to 2.45 Å, where Y had 8 O at 2.30 to 2.42 Å. At a charge of 0, with one unpaired electron and 71% of the atoms' spin on one O, it has 7 O at 2.11 to 2.44 Å, where Y had 8 O at 2.30 to 2.42 Å (of which 1 O is now 2.97 Å away), and lies 0.3 Å off the site.", "At a charge of 0, HSE06 leaves a force of 0.7 eV/Å, net of any in the perfect cell, on an atom, so that state might gain up to some tenths of an eV by relaxing. With self-interaction taken out, the study in r²SCAN traps a hole 1.50 eV from the valence-band top, at a charge of 0. Methods can differ by half an eV or more on such a carrier, even on one structure.", "HSE06 often makes so wide a gap too narrow, by a few tenths of an eV or, in the widest, by over 2 eV, so levels may lie further from one edge or both than is given, and one just inside the true gap may be missed."]}, "run_times": {"this_property": ["Our DFT code, r²SCAN single point (12 atoms, 4×4×4 k-mesh): 3 s on 4 vCPUs (Intel Xeon 6975P-C).", "Our DFT code, HSE06 single point with band energies (12 atoms, 32 k-points, bands at 2 k-points): 23 s on 16 vCPUs (AMD EPYC).", "Our DFT code, r²SCAN single point with band energies (12 atoms, 5×5×5 k-mesh, bands at 4 k-points): 7 s on 4 vCPUs (AMD EPYC).", "Our DFT code, r²SCAN DFPT Γ-point phonons, permittivity and Born charges with their ground state (12 atoms, 4×4×4 k-mesh, further k-points of its own for the field's response): 17 s on 16 vCPUs (AMD EPYC).", "pydefect, finite-size charge corrections, 17 runs: 2 to 4 s each on 4 vCPUs, summing to 42 s.", "Its runs, timed or not, include those on the perfect crystal, and the semilocal search for the defect's structures."]}}